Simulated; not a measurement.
{"material": "Pt(111) on YF₃(111) (β-YF₃ structure)", "family": "metal films on oxides and halides", "design": {"metal": "Pt(111)", "substrate": "YF3(111)"}, "interface": "Pt(111) on YF₃(111) (β-YF₃ structure)", "metal_structure": "fcc", "model": "A clean film on a clean face, at 0 K. It is strained to a common cell with at least six of its atoms to a layer, and never to a smaller one or a multiple of that, even where the two lattices match, so it usually meets the face at many different sites. The work of adhesion is the work to part them, or twice the metal's surface energy if that is less. The contact angle follows from it by the Young–Dupré equation.", "method": "r²SCAN+rVV10 with PAW at 450 eV, in the DFT code. The learned potential PET-MAD searched for the face's reconstruction and the film's placing, and DFT relaxed the lowest that it found, with the ceramic's lower half held and the film's outer layers rigid. There is no dipole correction. Each material's crystal and surface energy, and an insulator's band edges, were calculated once beforehand, and aren't among this design's timed runs.", "check_against_measurements": {"summary": "The work of adhesion was compared with published wetting, mostly read at second hand (Harding 1970, Ogino 1973, Li 1992, Gladkikh 2015, and others). Nearly all is of liquid drops, whose works were divided by 0.78, the median ratio of the liquids' measured tensions to the calculated surface energies. On 46 pairs, changes were 0.73 J/m² off, against 0.84 for predicting none, but changes of substrate alone were no better than predicting none, and Fe, Co and Ni on silica came out about 1 J/m² too low. So the least change is supported only for a change of metal. A single contact angle, fitted to all pairs, does better, at 0.60. Pairs that reacted in the laboratory were left out, though some are allowed here, such as Ti on MgO. The angle was not scored, and the height and the barrier are unchecked. Three pairs that were found later, on Y₂O₃ and BaTiO₃, were missed by 0.4 to 0.6 J/m², and leave those figures nearly as they are. Only 16 of the listed crystals were compared, so the rest are unchecked, as are films of Sb, Bi and compounds.", "properties": {"work of adhesion": {"bar": "missed, with an error in a change of 0.73 J/m² where at most 0.45 was allowed, and 73% of signs right where 80% were needed", "least_change_taken_as_resolved": "0.8 J/m²"}}, "failed": {"a work of adhesion's change between two substrates": "an error in a change of 0.68 J/m², against a bar of 0.45 and 0.60 for predicting no change"}}, "work_of_adhesion_J_per_m2": 0.56, "work_to_part_J_per_m2": 0.56, "work_to_part_before_sides_relax_J_per_m2": 0.67, "work_to_part_by_PET_MAD_J_per_m2": 0.29, "given_back_as_sides_relax_J_per_m2": {"film": 0.01, "ceramic": 0.1}, "contact_angle_degrees": 137, "metal_surface_energy_J_per_m2": 2.1, "ceramic_surface_energy_mean_of_both_faces_J_per_m2": 0.97, "first_layer_above_highest_ceramic_atom_angstrom": 2.12, "first_layer_to_nearest_ceramic_atom": {"Pt–F": {"least_angstrom": 2.26, "mean_angstrom": 2.97, "film_atoms": 18, "film_atoms_near_the_least": 3, "near_means_within_angstrom": 0.35}, "Pt–Y": {"least_angstrom": 3.07, "mean_angstrom": 3.83, "film_atoms": 18, "film_atoms_near_the_least": 2, "near_means_within_angstrom": 0.35}}, "in_the_top_angstrom_of_a_cell_of_the_bare_face": "4 F", "area_angstrom2": 119.0, "film_principal_strains": [0.0304, -0.0381], "angle_as_laid_between_film_shortest_in_plane_bond_and_face_shortest_repeat_degrees": 9.0, "k_mesh": [3, 2, 1], "electron_barrier_with_HSE06_edges_eV": 5.26, "ceramic_HSE06_gap_on_its_mesh_eV": 10.32, "barrier_range_over_the_middle_atoms_eV": 0.65, "barrier_definition": "The bulk's HSE06 conduction edge, lined up on the electrostatic potential at the slab's middle atoms, less the slab's r²SCAN+rVV10 Fermi level. The range is the span of those atoms' line-ups. That span is between single sites of a thin, relaxed slab, and isn't the mean's error. In 173 test designs the innermost atoms alone moved the mean by at most about 0.25 eV.", "bulk_HSE06_and_r2SCAN_edges_seconds_on_16_CPUs": 31, "crystals": ["YF₃ is indexed in Pnma, with a = 6.364 Å, b = 6.838 Å, c = 4.347 Å, as DFT relaxed it. It started from the Crystallography Open Database's entry 4124705, which PET-MAD relaxed first."], "structure_relaxed_by_PET_MAD": {"cell_angstrom": [[2.452, 7.723, 0.0], [-12.963, 7.723, 0.0], [0.0, 0.0, 29.396]], "elements": ["F", "F", "F", "F", "F", "F", "F", "F", "Y", "Y", "F", "F", "F", "F", "Y", "Y", "Y", "Y", "F", "F", "F", "F", "Y", "Y", "F", "F", "F", "F", "F", "F", "F", "F", "F", "F", "F", "F", "F", "F", "F", "F", "Y", "Y", "F", "F", "F", "F", "Y", "Y", "Y", "Y", "F", "F", "F", "F", "Y", "Y", "F", "F", "F", "F", "F", "F", "F", "F", "F", "F", "F", "F", "F", "F", "F", "F", "Y", "Y", "F", "F", "F", "F", "Y", "Y", "Y", "Y", "F", "F", "F", "F", "Y", "Y", "F", "F", "F", "F", "F", "F", "F", "F", "Pt", "Pt", "Pt", "Pt", "Pt", "Pt", "Pt", "Pt", "Pt", "Pt", "Pt", "Pt", "Pt", "Pt", "Pt", "Pt", "Pt", "Pt", "Pt", "Pt", "Pt", "Pt", "Pt", "Pt", "Pt", "Pt", "Pt", "Pt", "Pt", "Pt", "Pt", "Pt", "Pt", "Pt", "Pt", "Pt", "Pt", "Pt", "Pt", "Pt", "Pt", "Pt", "Pt", "Pt", "Pt", "Pt", "Pt", "Pt", "Pt", "Pt", "Pt", "Pt", "Pt", "Pt", "Pt", "Pt", "Pt", "Pt", "Pt", "Pt", "Pt", "Pt", "Pt", "Pt", "Pt", "Pt", "Pt", "Pt", "Pt", "Pt", "Pt", "Pt"], "positions_angstrom": [[-0.987, 6.795, 5.5], [-8.694, 6.795, 5.5], [-4.202, 9.052, 5.818], [-11.909, 9.052, 5.818], [-0.97, 3.662, 6.091], [-6.226, 11.386, 6.091], [-3.184, 5.338, 6.112], [-8.44, 13.062, 6.112], [-2.946, 7.451, 6.529], [-10.653, 7.451, 6.529], [-5.092, 3.462, 6.693], [-10.348, 11.185, 6.693], [-1.115, 8.984, 6.56], [-8.822, 8.984, 6.56], [0.453, 7.324, 7.004], [-7.254, 7.324, 7.004], [-2.931, 3.373, 7.166], [-8.186, 11.096, 7.166], [-1.232, 1.601, 7.388], [-6.487, 9.324, 7.388], [-5.026, 6.955, 7.369], [-10.282, 14.678, 7.369], [0.62, 2.959, 7.475], [-4.636, 10.682, 7.475], [0.86, 5.274, 7.773], [-6.847, 5.274, 7.773], [-1.487, 6.739, 8.098], [-9.194, 6.739, 8.098], [-3.244, 8.944, 8.188], [-10.951, 8.944, 8.188], [-1.248, 3.982, 8.595], [-6.503, 11.705, 8.595], [-3.598, 4.926, 8.676], [-8.853, 12.649, 8.676], [0.817, 7.484, 9.17], [-6.89, 7.484, 9.17], [-3.288, 2.166, 9.217], [-8.543, 9.89, 9.217], [-5.745, 3.548, 9.325], [-11.0, 11.272, 9.325], [-5.464, 5.787, 9.659], [-10.72, 13.51, 9.659], [0.08, 1.859, 9.786], [-5.176, 9.582, 9.786], [-3.614, 7.111, 9.885], [-11.321, 7.111, 9.885], [-1.919, 5.578, 10.058], [-7.174, 13.301, 10.058], [-3.001, 9.292, 10.404], [-10.706, 9.288, 10.398], [-1.288, 7.762, 10.598], [-8.993, 7.758, 10.605], [0.279, 5.296, 10.662], [-7.423, 5.294, 10.666], [-1.891, 1.396, 10.807], [-7.143, 9.122, 10.808], [-1.587, 3.595, 11.166], [-6.833, 11.324, 11.165], [-4.023, 4.957, 11.267], [-9.272, 12.684, 11.264], [1.976, 7.386, 11.314], [-5.734, 7.393, 11.327], [-1.299, 9.981, 11.807], [-9.004, 9.987, 11.782], [-3.636, 10.887, 11.925], [-11.351, 10.873, 11.904], [-1.658, 5.893, 12.305], [-9.35, 5.895, 12.31], [-3.399, 8.118, 12.381], [-11.117, 8.108, 12.386], [-0.529, 1.874, 12.727], [-5.772, 9.617, 12.719], [-0.22, 4.159, 12.973], [-5.471, 11.898, 12.975], [0.086, 7.918, 13.046], [-7.616, 7.935, 13.08], [1.659, 5.479, 13.022], [-6.049, 5.511, 13.039], [-4.348, 3.843, 13.332], [-9.617, 11.542, 13.322], [2.263, 7.523, 13.486], [-5.434, 7.561, 13.512], [-3.781, 6.006, 13.995], [-9.038, 13.692, 13.99], [-2.212, 3.745, 13.872], [-7.467, 11.455, 13.848], [-1.918, 7.43, 13.965], [-9.64, 7.431, 13.964], [-1.627, 9.584, 14.388], [-9.398, 9.574, 14.331], [-3.844, 11.26, 14.476], [-11.592, 11.206, 14.45], [-0.506, 5.78, 14.538], [-8.23, 5.786, 14.561], [-3.942, 8.431, 14.819], [-11.684, 8.334, 14.852], [-1.502, 9.554, 16.99], [-3.138, 4.404, 16.972], [-5.876, 4.032, 16.964], [-2.244, 6.939, 17.032], [-4.978, 6.55, 16.989], [-7.728, 6.143, 16.991], [-7.967, 13.393, 17.006], [-4.209, 9.158, 17.016], [-6.885, 8.698, 16.929], [-9.538, 8.226, 17.055], [-12.29, 7.819, 17.031], [-6.125, 11.278, 17.0], [-8.806, 10.834, 17.003], [-11.54, 10.462, 17.028], [-1.268, 2.274, 16.987], [-10.674, 12.992, 16.967], [-0.443, 4.848, 17.002], [0.419, 7.426, 16.938], [0.354, 8.854, 19.335], [-1.285, 3.721, 19.33], [-3.989, 3.26, 19.329], [-0.471, 6.295, 19.35], [-3.184, 5.839, 19.352], [-5.87, 5.39, 19.322], [-6.126, 12.696, 19.353], [-2.352, 8.422, 19.345], [-5.069, 7.982, 19.346], [-7.754, 7.543, 19.328], [-10.46, 7.127, 19.362], [-4.25, 10.535, 19.306], [-6.957, 10.124, 19.34], [-9.662, 9.713, 19.359], [-12.361, 9.308, 19.344], [-8.844, 12.275, 19.343], [-11.547, 11.879, 19.352], [-10.716, 14.464, 19.301], [-0.377, 0.47, 21.629], [0.44, 3.044, 21.629], [-2.265, 2.615, 21.629], [1.257, 5.618, 21.629], [-1.448, 5.189, 21.629], [-4.153, 4.76, 21.629], [-6.858, 4.331, 21.629], [-0.631, 7.764, 21.629], [-3.336, 7.335, 21.629], [-6.041, 6.906, 21.629], [-8.746, 6.476, 21.629], [-2.519, 9.909, 21.629], [-5.224, 9.48, 21.629], [-7.929, 9.051, 21.629], [-10.634, 8.622, 21.629], [-7.112, 11.625, 21.629], [-9.817, 11.196, 21.629], [-9.0, 13.771, 21.629], [-0.988, 9.337, 23.896], [-2.622, 4.188, 23.896], [-5.327, 3.759, 23.896], [-1.805, 6.762, 23.896], [-4.51, 6.333, 23.896], [-7.215, 5.904, 23.896], [-7.469, 13.198, 23.896], [-3.693, 8.908, 23.896], [-6.398, 8.479, 23.896], [-9.104, 8.05, 23.896], [-11.809, 7.621, 23.896], [-5.581, 11.053, 23.896], [-8.286, 10.624, 23.896], [-10.992, 10.195, 23.896], [-0.734, 2.043, 23.896], [-10.174, 12.769, 23.896], [0.083, 4.617, 23.896], [0.9, 7.192, 23.896]]}, "structure_relaxed_by_DFT": {"cell_angstrom": [[2.452, 7.723, 0.0], [-12.963, 7.723, 0.0], [0.0, 0.0, 29.396]], "elements": ["F", "F", "F", "F", "F", "F", "F", "F", "Y", "Y", "F", "F", "F", "F", "Y", "Y", "Y", "Y", "F", "F", "F", "F", "Y", "Y", "F", "F", "F", "F", "F", "F", "F", "F", "F", "F", "F", "F", "F", "F", "F", "F", "Y", "Y", "F", "F", "F", "F", "Y", "Y", "Y", "Y", "F", "F", "F", "F", "Y", "Y", "F", "F", "F", "F", "F", "F", "F", "F", "F", "F", "F", "F", "F", "F", "F", "F", "Y", "Y", "F", "F", "F", "F", "Y", "Y", "Y", "Y", "F", "F", "F", "F", "Y", "Y", "F", "F", "F", "F", "F", "F", "F", "F", "Pt", "Pt", "Pt", "Pt", "Pt", "Pt", "Pt", "Pt", "Pt", "Pt", "Pt", "Pt", "Pt", "Pt", "Pt", "Pt", "Pt", "Pt", "Pt", "Pt", "Pt", "Pt", "Pt", "Pt", "Pt", "Pt", "Pt", "Pt", "Pt", "Pt", "Pt", "Pt", "Pt", "Pt", "Pt", "Pt", "Pt", "Pt", "Pt", "Pt", "Pt", "Pt", "Pt", "Pt", "Pt", "Pt", "Pt", "Pt", "Pt", "Pt", "Pt", "Pt", "Pt", "Pt", "Pt", "Pt", "Pt", "Pt", "Pt", "Pt", "Pt", "Pt", "Pt", "Pt", "Pt", "Pt", "Pt", "Pt", "Pt", "Pt", "Pt", "Pt"], "positions_angstrom": [[-0.987, 6.795, 5.5], [-8.694, 6.795, 5.5], [-4.202, 9.052, 5.818], [-11.909, 9.052, 5.818], [-0.97, 3.662, 6.091], [-6.226, 11.386, 6.091], [-3.184, 5.338, 6.112], [-8.44, 13.062, 6.112], [-2.946, 7.451, 6.529], [-10.653, 7.451, 6.529], [-5.092, 3.462, 6.693], [-10.348, 11.185, 6.693], [-1.115, 8.984, 6.56], [-8.822, 8.984, 6.56], [0.453, 7.324, 7.004], [-7.254, 7.324, 7.004], [-2.931, 3.373, 7.166], [-8.186, 11.096, 7.166], [-1.232, 1.601, 7.388], [-6.487, 9.324, 7.388], [-5.026, 6.955, 7.369], [-10.282, 14.678, 7.369], [0.62, 2.959, 7.475], [-4.636, 10.682, 7.475], [0.86, 5.274, 7.773], [-6.847, 5.274, 7.773], [-1.487, 6.739, 8.098], [-9.194, 6.739, 8.098], [-3.244, 8.944, 8.188], [-10.951, 8.944, 8.188], [-1.248, 3.982, 8.595], [-6.503, 11.705, 8.595], [-3.598, 4.926, 8.676], [-8.853, 12.649, 8.676], [0.817, 7.484, 9.17], [-6.89, 7.484, 9.17], [-3.288, 2.166, 9.217], [-8.543, 9.89, 9.217], [-5.745, 3.548, 9.325], [-11.0, 11.272, 9.325], [-5.464, 5.787, 9.659], [-10.72, 13.51, 9.659], [0.08, 1.859, 9.786], [-5.176, 9.582, 9.786], [-3.614, 7.111, 9.885], [-11.321, 7.111, 9.885], [-1.919, 5.578, 10.058], [-7.174, 13.301, 10.058], [-2.984, 9.285, 10.386], [-10.688, 9.286, 10.382], [-1.28, 7.754, 10.581], [-8.987, 7.754, 10.591], [0.286, 5.291, 10.669], [-7.414, 5.295, 10.67], [-1.881, 1.382, 10.806], [-7.132, 9.114, 10.811], [-1.583, 3.585, 11.138], [-6.822, 11.32, 11.142], [-4.01, 4.949, 11.243], [-9.266, 12.68, 11.243], [1.996, 7.379, 11.295], [-5.705, 7.4, 11.305], [-1.286, 9.973, 11.781], [-8.989, 9.996, 11.75], [-3.617, 10.888, 11.885], [-11.332, 10.879, 11.864], [-1.654, 5.892, 12.274], [-9.335, 5.897, 12.281], [-3.373, 8.12, 12.352], [-11.101, 8.126, 12.362], [-0.5, 1.867, 12.7], [-5.733, 9.622, 12.703], [-0.194, 4.154, 12.912], [-5.436, 11.906, 12.922], [0.12, 7.913, 12.993], [-7.58, 7.953, 13.006], [1.689, 5.482, 13.003], [-6.001, 5.521, 12.992], [-4.323, 3.837, 13.279], [-9.597, 11.542, 13.282], [2.306, 7.522, 13.458], [-5.383, 7.569, 13.481], [-3.745, 6.013, 13.958], [-8.995, 13.692, 13.919], [-2.192, 3.74, 13.79], [-7.438, 11.463, 13.784], [-1.871, 7.423, 13.938], [-9.588, 7.431, 13.926], [-1.57, 9.574, 14.329], [-9.378, 9.569, 14.245], [-3.808, 11.259, 14.402], [-11.577, 11.172, 14.376], [-0.483, 5.744, 14.47], [-8.146, 5.818, 14.486], [-3.862, 8.474, 14.753], [-11.616, 8.289, 14.82], [-1.201, 9.475, 16.924], [-2.841, 4.332, 16.93], [-5.572, 3.903, 16.924], [-1.991, 6.884, 16.958], [-4.703, 6.438, 16.949], [-7.434, 6.03, 16.938], [-7.683, 13.312, 16.966], [-3.94, 9.045, 16.955], [-6.614, 8.597, 16.898], [-9.262, 8.144, 16.979], [-12.026, 7.776, 16.987], [-5.826, 11.174, 16.961], [-8.51, 10.749, 16.946], [-11.225, 10.385, 16.979], [-0.962, 2.22, 16.943], [-10.377, 12.925, 16.937], [-0.14, 4.798, 16.948], [0.689, 7.367, 16.885], [0.326, 8.864, 19.22], [-1.3, 3.721, 19.228], [-4.005, 3.277, 19.216], [-0.467, 6.294, 19.245], [-3.183, 5.849, 19.24], [-5.89, 5.399, 19.225], [-6.142, 12.694, 19.245], [-2.369, 8.429, 19.227], [-5.078, 7.978, 19.233], [-7.761, 7.538, 19.242], [-10.479, 7.134, 19.244], [-4.255, 10.54, 19.214], [-6.971, 10.116, 19.233], [-9.679, 9.712, 19.231], [-12.382, 9.304, 19.247], [-8.855, 12.278, 19.236], [-11.561, 11.881, 19.242], [-10.734, 14.456, 19.206], [-0.583, 0.525, 21.485], [0.234, 3.099, 21.485], [-2.471, 2.67, 21.485], [1.051, 5.674, 21.485], [-1.654, 5.245, 21.485], [-4.359, 4.816, 21.485], [-7.064, 4.387, 21.485], [-0.837, 7.819, 21.485], [-3.542, 7.39, 21.485], [-6.247, 6.961, 21.485], [-8.952, 6.532, 21.485], [-2.725, 9.964, 21.485], [-5.43, 9.535, 21.485], [-8.135, 9.106, 21.485], [-10.84, 8.677, 21.485], [-7.318, 11.681, 21.485], [-10.023, 11.252, 21.485], [-9.206, 13.826, 21.485], [-1.194, 9.392, 23.751], [-2.828, 4.244, 23.751], [-5.533, 3.814, 23.751], [-2.011, 6.818, 23.751], [-4.716, 6.389, 23.751], [-7.421, 5.96, 23.751], [-7.675, 13.254, 23.751], [-3.899, 8.963, 23.751], [-6.604, 8.534, 23.751], [-9.309, 8.105, 23.751], [-12.015, 7.676, 23.751], [-5.787, 11.109, 23.751], [-8.492, 10.68, 23.751], [-11.197, 10.25, 23.751], [-0.94, 2.098, 23.751], [-10.38, 12.825, 23.751], [-0.123, 4.673, 23.751], [0.694, 7.247, 23.751]]}, "run_times": ["search of a film's placings with PET-MAD (168 atoms): 94 s on 16 vCPUs (Intel Xeon).", "r²SCAN+rVV10 relaxation of a slab, 5 runs (72 to 168 atoms): 103 to 973 s each on 16 vCPUs (AMD EPYC, Intel Xeon).", "r²SCAN+rVV10 levels of a slab (168 atoms): 242 s on 16 vCPUs (Intel Xeon)."]}